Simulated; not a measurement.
{"formula": "Nb3Ge", "space_group": "Pm-3n", "property": "a calculation that gave no result", "of": {"calculation": "a search for hops corrected by DFT", "settings": {"ion": "Nb", "by": "interstitial", "directions": 1}}, "method": {"name": "a search for hops corrected by DFT, for the crystal as relaxed in r²SCAN", "program": "UPET 0.3.1, and the DFT code"}, "notes": ["The remaining notes are on the crystal's structure and ground state.", "A real form can lie above another if it is made at high pressure or temperature. DFT can also misrank two forms, as r²SCAN puts rutile above anatase, and hcp Co above bcc."], "caution": "The crystal's structure or ground state is in some doubt; see the notes after the results.", "structure": {"cell": {"a": 5.147}, "sites": [["Nb", "6c", 0.25, 0, 0.5], ["Ge", "2a", 0, 0, 0]], "relaxed_in": "r²SCAN", "starting_structure": "a calculated one from the Materials Project"}, "ground_state": {"method": "r²SCAN", "program": "dft", "energy_above_hull_meV_per_atom": 50, "magnetic_order": "ferromagnetic", "kind_of_order_is_decided_in_this_method": false}, "notes_on_the_results": {"notes": ["No barrier is given for interstitial Nb, since DFT didn't settle the saddle in 10 steps from the learned potential's structure. The search ran in the learned potential PET-OMat, in a supercell of 64 atoms that repeats every 10.3 Å, with the crystal's lattice held. The interstitial is neutral, since the crystal is a metal. As the potential relaxes it in this supercell, without DFT, the interstitial is at (0.21, 0.21, 0.21), with 2 Ge at 2.44 to 2.73 Å and 5 Nb at 2.50 to 2.92 Å. Energies are counted from the interstitial's lowest form, and the potential's values, in the same supercell, are in brackets. Those values, all of the potential's other figures below and the lengths of the hops come from structures that the potential relaxed and DFT didn't. The hop calculated in r²SCAN is one in which 2 atoms move together, by 1.85 and 1.85 Å, with its saddle at 0.82 eV (0.20). DFT's steps broke off before they had settled the saddle at 0.82 eV, so that energy is only the last step's, and is no result. The potential's own energies, on structures that it relaxed and DFT didn't, give 0.20 eV in this supercell. Taken as they stand, DFT's give a path in all three directions at 0.82 eV. That figure comes from a run that broke down, so it is no result. In the supercell the potential has 0.20 eV for the saddle that limits its own easiest path, and on the same structures, with no atom moved, a second potential, MACE-MPA-0, has 0.20 eV.", "The remaining notes are on the crystal's structure and ground state.", "Another structure of this formula, one from the Materials Project in space group P4_2/n, lies 42 meV per atom below the crystal.", "The magnetic order is undecided, since the lowest states are too close to rank with confidence. DFT often gives a metal weak moments that the real one lacks, so this one's may not be real."]}, "run_times": {"this_calculation": ["The learned potential PET-OMat, relaxations and nudged elastic bands for an interstitial's hops, then single points of the smaller cell in MACE-MPA-0 (65 atoms, at least 6 paths, minima and saddles relaxed again with 257 atoms): 4.7 min on 16 vCPUs (AMD EPYC).", "The learned potential PET-OMat, finite-difference Hessian to precondition DFT's steps, 2 runs (65 atoms): 27 to 33 s each on 4 vCPUs (Intel Xeon).", "r²SCAN single point, 26 runs (65 atoms, 54 k-points, spin-polarised): 3.0 to 12 min each on 16 vCPUs (AMD EPYC), summing to 3.5 h.", "Together these used 58 vCPU-hours."]}}